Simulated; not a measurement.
{"material": "amorphous Zn₅₈Ga₂₄Si₁₈ oxide", "nominal_atomic_percent": {"Ga": 10.43, "O": 56.52, "Si": 7.83, "Zn": 25.22}, "how_its_cells_were_made": "The learned potential PET-MAD-S 1.6 cooled 6 melts of about 100 atoms (starting temperature 2800 to 3900 K) at 62 to 85 K/ps, with its pressure corrected to DFT's, to 45% of their starting temperature, and then to 300 K in a few ps. VASP, in r²SCAN+rVV10 without spin, then relaxed each glass's atoms and volume at 0 K. Springs kept the hot anions from pairing. So fast a quench leaves more disorder than a real glass has, and the composition may really crystallise or unmix.", "cell": "Number 2 of 6. One cell's values scatter about the glass's.", "atoms_in_the_cell": {"Ga": 10, "O": 56, "Si": 8, "Zn": 25}, "structure": {"method": "A learned potential's quench, last relaxed in r²SCAN+rVV10 by our DFT code.", "cubic_cell_side_angstrom": 10.761, "positions_angstrom": {"Ga": [[6.41, 0.95, 1.94], [5.28, 5.87, 8.49], [7.47, 2.42, 4.71], [3.47, 8.18, 2.74], [4.28, 3.04, 0.89], [4.89, 6.07, 1.21], [8.43, 6.7, 1.88], [8.32, 5.59, 7.78], [7.25, 6.38, 4.86], [1.18, 4.23, 1.11]], "O": [[8.02, 5.62, 3.4], [10.71, 7.66, 5.16], [6.28, 9.99, 2.6], [9.15, 9.9, 4.53], [2.21, 5.08, 8.41], [1.24, 0.02, 3.85], [1.48, 5.84, 5.68], [7.52, 2.57, 10.01], [1.11, 3.14, 10.33], [8.39, 7.26, 8.73], [2.33, 8.17, 10.1], [9.8, 9.15, 7.56], [7.9, 5.34, 0.83], [1.96, 8.41, 6.81], [7.84, 0.52, 0.86], [4.45, 8.97, 1.33], [5.27, 4.37, 1.75], [0.95, 5.77, 0.12], [7.09, 8.21, 5.19], [4.57, 4.66, 7.24], [9.44, 2.72, 1.0], [5.47, 6.08, 5.2], [5.6, 1.59, 7.55], [6.52, 3.74, 5.52], [3.79, 4.01, 4.93], [5.23, 10.03, 6.55], [0.13, 6.88, 7.87], [2.51, 0.44, 6.43], [3.75, 8.6, 4.47], [1.91, 0.47, 1.11], [4.39, 3.19, 9.85], [0.39, 4.46, 2.79], [5.39, 7.61, 7.92], [1.83, 2.72, 7.41], [9.63, 0.79, 9.9], [6.91, 2.4, 2.94], [1.77, 8.79, 2.21], [3.37, 6.38, 2.28], [8.54, 6.16, 6.12], [2.77, 3.57, 1.76], [4.52, 6.29, 10.17], [3.81, 10.23, 9.33], [7.07, 0.77, 5.45], [4.8, 1.32, 1.22], [9.28, 2.38, 4.43], [10.59, 1.04, 6.64], [1.28, 0.42, 8.7], [9.45, 4.42, 8.59], [10.27, 8.48, 10.13], [7.49, 10.43, 7.88], [6.32, 8.91, 10.52], [10.22, 7.15, 2.33], [10.38, 10.23, 1.85], [6.08, 7.2, 2.02], [6.81, 4.87, 8.63], [8.04, 8.51, 1.59]], "Si": [[5.13, 4.55, 5.7], [1.18, 10.34, 2.27], [6.27, 8.73, 1.42], [6.39, 0.34, 6.88], [0.94, 7.2, 6.4], [9.88, 7.96, 8.64], [1.33, 1.2, 7.25], [8.6, 1.69, 0.06]], "Zn": [[0.43, 4.77, 9.06], [2.7, 3.28, 9.09], [10.28, 0.7, 4.74], [9.0, 8.41, 5.9], [5.1, 8.15, 5.9], [9.12, 9.71, 0.43], [2.46, 4.41, 6.53], [3.69, 10.67, 0.46], [6.03, 2.96, 8.81], [9.78, 3.14, 2.82], [6.92, 8.67, 8.67], [9.41, 0.24, 8.0], [3.36, 4.67, 3.24], [0.19, 6.06, 3.9], [2.03, 9.35, 8.63], [0.82, 7.65, 0.75], [2.51, 6.35, 9.73], [9.81, 8.83, 3.15], [2.39, 9.72, 5.2], [8.39, 4.34, 10.16], [4.4, 8.43, 9.9], [0.78, 1.24, 10.43], [3.99, 0.38, 7.69], [7.23, 9.9, 4.26], [7.14, 4.22, 2.25]]}}, "density": {"method": "The volume that VASP's r²SCAN+rVV10 gave after the learned potential's quench.", "known_error": "It was 4% from the measured density (root mean square) in 45 oxide glasses and dense films.", "g_per_cm3": 4.6}, "thermal_conductivity": {"method": "Calculated by the harmonic theory of Allen and Feldman, in r²SCAN+rVV10 without spin, by our plane-wave PAW DFT code. That relaxed the cell's atoms again at its volume, to 0.003 eV/Å, and found its force constants by perturbation theory, at 500 eV and Γ. They were interpolated to 4×4×4 wavevectors, with the long-ranged forces of the Born charges. A mode's diffusivity sums its couplings to the others by the heat flux, and we gave that sum's delta function a Gaussian's standard deviation of 1.1 meV, which is four spacings of the lower half of the modes. The modes have Bose–Einstein statistics, and the structure is frozen at every temperature. Anharmonicity, the long free paths of sound waves, any electrons' heat and a film's interfaces are left out.", "known_error": "It usually reads low, and it failed its check on films. For about 55 bulk oxide glasses at room temperature, it gave a median 0.8 of the measured value, and 0.65 to 1.1 for eight in ten. About a quarter of those were measured as diffusivities, which we multiplied by our own heat capacities. For 19 oxide and nitride films the median was 0.8 too, but that range was 0.5 to 1.6, and it predicted the changes between one laboratory's films no better than assuming none. In–Zn and In–Ga–Zn oxides read 0.45 to 0.75, and no oxide of Hf or Zr could be checked. Other temperatures are nearly unchecked, and the cold values can be much lower still, as Si₃N₄'s was at 100 K.", "at_300_k_w_per_m_k": 0.665, "along_x_y_and_z_at_300_k_w_per_m_k": [0.65, 0.659, 0.687], "by_temperature_w_per_m_k": {"100 K": 0.417, "150 K": 0.523, "200 K": 0.589, "250 K": 0.633, "300 K": 0.665, "400 K": 0.706, "500 K": 0.73, "600 K": 0.744}}, "dielectric_response": {"method": "Perturbation theory in r²SCAN+rVV10 by our DFT code, on a shifted 2×2×2 mesh, with the ions' part from the harmonic modes at Γ. One soft mode can dominate that part in a cell.", "known_error": "These weren't themselves checked against measurements. In 356 oxide cells both constants were a median 2% above those of a method in VASP, whose static constant erred by about 25% against measured oxides. That one was 1.6 to 1.8 times too high for five of nine films with much La or Zr, and only 0.4 to 0.6 of the four highest measured constants, those of Nb₂O₅, SrTa₂O₆, LaLuO₃ and a bismuth borate.", "electronic_dielectric_constant": 3.3, "static_dielectric_constant": 12.7, "mean_born_charges_e": {"Ga": 2.74, "O": -1.87, "Si": 3.13, "Zn": 2.1}}, "run_times": ["r²SCAN+rVV10 relaxation, perturbation theory with a field and Allen–Feldman sums in our DFT code (99 atoms): 551 s on 16 vCPUs (AMD EPYC)."]}